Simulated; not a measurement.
{"formula": "SnO", "space_group": "Pmn2_1", "property": "point defect", "of": {"defect": "S on O's site"}, "method": {"name": "HSE06 supercell at one k-point, with the atoms held where r²SCAN+rVV10 left them after a search in PBEsol, and corrected for its size", "program": "VASP 6.6.1, with our DFT code for the band gap and the permittivities, and pydefect 0.10.1 for the correction"}, "notes": ["Charges from +2 to −2 were calculated, in a supercell of 48 atoms whose images lie 9.9 Å apart. There, at one mean-value k-point, away from Γ, VASP relaxed 15 defect structures with PBEsol, and then, with r²SCAN+rVV10, the best at each charge that the defect held. A relaxation stops, often at its first step in the second functional, once it is predicted to gain under 4 meV more in the first or 8 meV in the second, and that gain is counted. One that runs out of steps may have up to 50 meV left. The size correction (after Kumagai and Oba) uses a static permittivity of 9.5 to 13.9 by axis.", "An electron that might trap itself beside it wasn't sought. Only the nearest neighbours are listed, so longer bonds may be left out.", "The remaining notes are on the crystal's structure and ground state.", "A real form can lie above another if it is made at high pressure or temperature. DFT can also misrank two forms, as r²SCAN puts rutile above anatase, and hcp Co above bcc.", "The gap in r²SCAN+rVV10 is typically 20 to 30% too narrow, by our tests."], "caution": "The crystal's structure or ground state is in some doubt; see the notes after the results.", "structure": {"cell": {"a": 3.303, "b": 5.757, "c": 4.001}, "sites": [["Sn", "2a", 0, 0.2295, 0], ["O", "2a", 0, 0.8936, 0.2156]], "relaxed_in": "r²SCAN+rVV10", "starting_structure": "a calculated one from the Materials Project"}, "values": {"host_band_gap_eV": 2.08, "stable_charges": [0], "transition_levels": []}, "ground_state": {"method": "r²SCAN+rVV10", "program": "our DFT code", "energy_above_hull_meV_per_atom": 130, "magnetic_order": "none"}, "notes_on_the_results": {"notes": ["VASP then ran HSE06 on two of the defect's structures and on the perfect cell, with the atoms held. Those are the states that were stable in r²SCAN or might become so, and the hybrid hasn't tested any other charge. The valence-band top is the perfect cell's highest level, moved by r²SCAN's step from its k-point to the true top, and the gap of 2.1 eV is HSE06's by our DFT code. These values leave out spin–orbit coupling, which narrows the ground state's gap by 0.08 eV.", "The defect is neutral at every Fermi level, with no level found in the gap. No positive state was found to be stable in the gap (though the crossing (+1/0) lies only 0.10 eV inside the valence band). No negative state was found to be stable in the gap.", "Counting from the valence-band top, the study from r²SCAN+rVV10's energies, in the same gap, has no level in the gap.", "At a charge of 0, it has 3 Sn at 2.52 to 2.58 Å and 2 O at 3.00 Å, where O had 3 Sn at 2.12 Å and 2 O at 2.87 Å, and lies 0.4 Å off the site.", "The remaining notes are on the crystal's structure and ground state.", "Another structure of this formula, a measured one (COD 1100021) in space group P4/nmm, lies 91 meV per atom below the crystal."], "on_the_method": {"known_error": "This sort of defect wasn't checked systematically, but donors' levels deeper than 0.1 eV were 0.3 eV from measured ones on average, and anion vacancies' 0.5 eV."}}, "run_times": {"this_property": ["Our DFT code, r²SCAN single point, 2 runs (4 atoms): 3 s (120 k-points) and 7 s (490 k-points) on 4 vCPUs (Intel Xeon 6975P-C).", "Our DFT code, r²SCAN single point with band energies, 3 runs (4 atoms, 120 k-points): from 3 s (bands at 20 k-points) to 8 s (bands at 151 k-points) on 4 vCPUs, summing to 15 s.", "Our DFT code, HSE06 single point with band energies (4 atoms, 120 k-points, bands at 5 k-points): 32 s on 16 vCPUs (AMD EPYC).", "Our DFT code, r²SCAN single point with band energies (4 atoms, 315 k-points, bands at 4 k-points): 5 s on 4 vCPUs (AMD EPYC).", "Our DFT code, r²SCAN DFPT Γ-point phonons, permittivity and Born charges with their ground state (4 atoms, 180 k-points, further k-points of its own for the field's response): 30 s on 4 vCPUs (Intel Xeon 6975P-C).", "pydefect, finite-size charge corrections, 15 runs: 1 to 3 s each on 4 vCPUs, summing to 38 s.", "Its runs, timed or not, include those on the perfect crystal, and the semilocal search for the defect's structures."]}}